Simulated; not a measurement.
{"formula": "YVS4", "space_group": "P-1", "property": "Bader charges", "method": {"name": "r²SCAN+rVV10, with Bader's analysis of the density", "program": "our DFT code", "known_error": "In our tests on over 100 crystals, our DFT code's and VASP's mean charges of an element differed by 0.01 e in the median, and by about 0.3 e at most, in perchlorates, where our DFT code's match a calculation with all the electrons."}, "notes": ["Sites are numbered by element in the order of the structure's list, and are given only where an element's atoms differ by 0.05 e or more.", "A Bader charge is not an oxidation state: in a salt it's usually smaller, and in an alloy it also counts how the atoms share the space.", "Our own script averages the atoms' charges, and gives any maximum of the density on a bond between two like atoms of a non-metal or metalloid to those atoms.", "The remaining notes are on the crystal's structure and ground state.", "The gap in r²SCAN+rVV10 is typically 20 to 30% too narrow, by our tests."], "values": {"mean_charges_e": {"Y": 2.02, "V": 1.6, "S": -0.91}, "charges_of_unlike_sites_e": {"S1": -0.93, "S2": -0.97, "S3": -0.94, "S4": -0.79}, "mean_basin_volumes_Å3": {"Y": 14.6, "V": 9.5, "S": 30.5}}, "structure": {"cell": {"a": 6.532, "b": 6.695, "c": 6.795, "alpha": 86.1, "beta": 89.73, "gamma": 81}, "sites": [["Y", "2i", 0.205, 0.201, 0.067], ["V", "2i", 0.2996, 0.7626, 0.8026], ["S", "2i", 0.0798, 0.0326, 0.7352], ["S", "2i", 0.1129, 0.5249, 0.777], ["S", "2i", 0.4021, 0.7819, 0.0993], ["S", "2i", 0.4402, 0.2559, 0.3829]], "relaxed_in": "r²SCAN+rVV10", "starting_structure": "a calculated one from the Open Quantum Materials Database"}, "ground_state": {"method": "r²SCAN+rVV10", "program": "our DFT code", "energy_above_hull_meV_per_atom": 102, "magnetic_order": "none"}, "run_times": {"this_property": ["Our DFT code, r²SCAN+rVV10 single point with Bader charges (12 atoms, 144 k-points): 15 s on 16 vCPUs (AMD EPYC)."]}}